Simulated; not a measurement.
{"material": "amorphous SiO₂/largely crystalline HfO₂ with an oxide layer of 50% Al and 50% P", "family": "dipole layers between amorphous silica and largely crystalline hafnia", "design": {"dopant": "P", "codopant": "Al", "share": 50}, "added_cations_1e14_per_cm2": {"Al": 3.63, "P": 3.63}, "method": "Learned potentials made this structure. NEP89 quenched the two films, and PET-MAD relaxed them, and then, with every mass set to 25 u, melted the middle of the stack at 5000 K, held it at 3200 K for 4.5 ps, cooled it to 1400 K in 9 ps and then to 100 K, and relaxed it. r²SCAN at 500 eV (PAW, Γ point, dipole correction) then relaxed it for up to 12 steps, towards 0.12 eV/Å. Atoms tagged 0 stayed where the potentials put them, and those tagged 2 moved as one body. The undoped stacks' and crystalline oxides' values were calculated beforehand in the DFT code, with the same PAW files. A threshold shift is the vacuum step of a blank, which is the same stack with a layer of HfO₂, less this stack's. In trials with P alone, no chain of bonds joined the silica to the hafnia in 3 of 16 cells. The shift of such a cell is that of two separate faces with the oxide between them, and not of a bonded gate stack.", "check_against_measurements": "This method missed its check: for six elements, differences between mean shifts were 0.32 V off, where 0.25 was allowed and predicting no change gives 0.44. That supports a large change's direction, and not its size. The other quantities are unchecked. Measured with Al alone, in other stacks: +40 mV for each 10¹⁴/cm² (Suarez-Segovia et al., IEEE Electron Device Letters), and +0.12 V for 0.56 nm of its oxide (Zheng et al., IEEE Transactions on Electron Devices, 2022). No measured shift was compared for P.", "limits": "There is no silicon channel, gate metal or fixed charge, and the layer was put at the interface by hand. The potentials have no explicit long-range electrostatics. PET-MAD's energies favour large dipoles more than r²SCAN's do, so it probably exaggerates differences between layers. The slab's free faces can set its gap. The melt's height is fixed by an assumed volume for each oxide, which the added thickness mostly repeats.", "note": "This is one small glass. Its step scatters from glass to glass by 0.6 to 1.2 V, depending on the layer, so only the mean of many is a prediction. A state's shares are as the DFT code divides it among the atoms, and another division would give other shares.", "zero_of_the_shifts": "The blank only adds HfO₂ to HfO₂, which should shift nothing, yet its vacuum step lies 0.26 ± 0.05 V from that of the stack with no layer, for an unknown cause. So the zero of these shifts is unsure by about that much, and those from the blank were mostly more negative than the measured ones. This layer's mean shift is negative from the blank and positive from the stack with no layer, so the calculation doesn't show which way it moves a threshold.", "threshold_shift_of_all_cells_V": {"mean": -0.025, "standard_error": 0.11, "cells": 124, "mean_from_the_stack_with_no_layer": 0.246}, "r2SCAN": {"vacuum_step_hafnia_less_silica_eV": -0.315, "slab_gap_eV": 4.287, "highest_filled_state_shares": {"O": 0.95, "Si": 0.0, "Hf": 0.05, "Al": 0.0, "P": 0.0}, "lowest_empty_state_shares": {"O": 0.66, "Si": 0.31, "Hf": 0.02, "Al": 0.0, "P": 0.0}, "threshold_shift_V": -1.526, "largest_force_left_eV_per_angstrom": 0.061, "dopants": {"Al": {"effective_coordination_number": 4.12, "oxygen_bond_angstrom": 1.794, "share_of_its_oxygens_on_Si": 0.36, "share_of_its_oxygens_on_Hf": 0.64}, "P": {"effective_coordination_number": 3.94, "oxygen_bond_angstrom": 1.534, "share_of_its_oxygens_on_Si": 0.25, "share_of_its_oxygens_on_Hf": 0.56}}, "Si_O_Si_bridges": 42, "oxygens_on_one_Si": 11, "O_O_bonds": 0}, "structure_from_the_learned_potentials": {"cell_angstrom": [10.5, 10.5, 29.0], "elements": "O Si O Si O O Si Si O Si O Si O O O O Si O O O O Si Si O O O Si O O O O O Si O O O O Si O O O O Si O O Si Si Si O O O Si O O Si O O O O O O Si Si O O O O O Si Si Si Si O Hf O O Hf O O O Hf Hf O O O Hf O Hf O Hf O O Hf O O O O Hf O O O O O Hf Hf O O Hf Hf O O Hf Hf O Hf O O Hf O O O O O O O O Hf O Hf O Hf O O O O O O Hf O O O Hf Hf Hf O Al Al P O O O Al O O O P O O P O O O Al O P O O O", "tags": "001110000111110001010111100110010101011101101011111100110110000000000011112222222112121111212222121111112121222222222121111222211122121211112111111111111111111111111111", "positions_angstrom": [[10.264, 2.8, 5.36], [2.263, 7.018, 6.904], [6.796, 7.53, 12.039], [9.349, 1.909, 14.067], [4.438, 8.102, 13.079], [3.798, 2.827, 8.149], [10.419, 5.594, 7.4], [8.931, 3.667, 5.868], [3.517, 6.931, 5.901], [5.732, 8.711, 12.346], [4.431, 1.01, 9.951], [4.492, 2.602, 9.615], [7.18, 2.666, 11.851], [5.382, 9.274, 10.839], [2.628, 7.058, 8.485], [5.298, 7.05, 7.725], [6.586, 6.3, 8.317], [10.29, 1.389, 12.907], [7.691, 7.498, 8.382], [8.814, 6.624, 10.561], [1.378, 5.684, 6.721], [1.037, 1.526, 11.906], [6.729, 0.167, 14.702], [8.849, 2.576, 9.774], [0.727, 0.417, 10.771], [4.754, 1.205, 6.208], [3.985, 2.627, 6.545], [7.086, 0.652, 10.232], [2.569, 1.495, 12.517], [5.816, 10.239, 8.178], [1.142, 0.468, 5.99], [10.298, 9.467, 14.319], [9.658, 3.0, 8.43], [6.304, 9.839, 13.365], [2.437, 2.69, 5.996], [5.478, 1.165, 15.307], [10.167, 6.987, 8.176], [7.342, 6.299, 11.174], [6.104, 2.965, 9.497], [9.998, 2.067, 15.5], [7.506, 3.908, 5.082], [1.564, 8.416, 10.474], [5.667, 10.477, 9.792], [3.308, 9.922, 7.3], [1.238, 3.114, 11.459], [5.055, 7.336, 6.138], [0.594, 9.595, 9.885], [9.074, 7.55, 9.241], [6.439, 5.847, 9.889], [7.953, 1.102, 14.226], [9.58, 8.99, 9.777], [2.784, 3.13, 12.13], [1.452, 8.335, 6.396], [1.031, 9.946, 8.396], [2.564, 7.228, 10.075], [3.834, 3.349, 10.881], [5.306, 8.948, 5.914], [3.322, 6.357, 11.052], [7.462, 5.085, 12.275], [5.923, 6.235, 5.272], [10.247, 4.506, 8.582], [1.723, 9.815, 6.975], [6.281, 4.722, 5.844], [6.855, 5.044, 7.333], [4.933, 3.802, 5.915], [8.547, 2.899, 7.251], [9.44, 5.187, 6.178], [0.447, 2.175, 7.845], [0.943, 2.064, 6.275], [4.836, 10.209, 6.872], [3.552, 7.886, 14.395], [7.339, 2.242, 10.267], [0.672, 2.31, 19.936], [2.614, 6.831, 19.876], [0.704, 6.36, 23.854], [0.699, 8.801, 23.916], [9.454, 2.413, 23.493], [2.45, 6.409, 21.896], [4.2, 6.358, 23.853], [2.451, 1.161, 21.912], [2.45, 7.655, 23.485], [0.106, 6.052, 16.038], [4.234, 5.335, 20.21], [9.45, 9.134, 22.103], [2.087, 8.428, 14.022], [5.953, 2.413, 23.493], [4.226, 0.236, 20.335], [5.727, 1.622, 19.901], [2.232, 5.455, 18.461], [4.875, 10.253, 16.981], [5.948, 6.413, 21.895], [9.961, 5.665, 18.062], [0.703, 4.996, 22.378], [2.451, 3.879, 22.096], [7.702, 8.801, 23.918], [0.702, 3.558, 23.912], [5.679, 8.442, 17.84], [9.451, 7.657, 23.486], [3.356, 0.527, 17.866], [6.192, 0.476, 18.307], [9.832, 8.62, 18.716], [7.386, 2.877, 16.58], [3.989, 2.717, 19.976], [9.343, 6.655, 19.791], [4.201, 10.248, 22.394], [0.735, 10.282, 20.022], [9.454, 6.409, 21.899], [7.657, 3.989, 18.51], [7.702, 10.249, 22.396], [5.953, 3.884, 22.099], [7.703, 1.116, 23.871], [2.452, 2.411, 23.494], [0.701, 10.248, 22.394], [9.455, 3.879, 22.094], [7.705, 4.995, 22.375], [0.705, 1.114, 23.87], [4.199, 8.8, 23.914], [9.309, 1.363, 19.781], [4.203, 1.114, 23.869], [5.801, 3.382, 18.57], [7.588, 7.771, 19.602], [4.39, 3.844, 16.14], [7.695, 2.503, 19.988], [5.952, 9.138, 22.106], [7.705, 3.558, 23.908], [5.952, 1.165, 21.912], [5.951, 7.656, 23.485], [8.604, 5.643, 15.63], [7.687, 9.384, 18.214], [9.469, 3.017, 18.142], [4.201, 4.995, 22.377], [2.45, 9.134, 22.103], [7.851, 5.228, 20.155], [9.452, 1.16, 21.913], [4.213, 7.938, 20.145], [7.7, 6.361, 23.849], [1.522, 4.758, 15.8], [0.741, 4.023, 18.738], [0.494, 5.174, 20.337], [7.923, 10.364, 20.196], [4.201, 3.556, 23.91], [3.928, 4.191, 18.374], [2.596, 1.343, 19.594], [5.704, 6.885, 19.6], [2.334, 2.937, 18.146], [8.896, 1.941, 16.803], [5.856, 2.936, 15.621], [0.613, 8.271, 14.623], [3.705, 6.408, 15.106], [6.365, 6.808, 15.587], [4.189, 8.693, 15.706], [4.93, 7.216, 16.553], [1.97, 8.53, 18.623], [8.345, 7.796, 16.878], [8.956, 0.537, 17.873], [0.697, 8.868, 19.36], [8.816, 3.432, 13.549], [0.852, 7.915, 16.15], [7.635, 6.543, 16.394], [6.338, 3.629, 14.007], [0.098, 6.886, 14.143], [6.965, 9.872, 16.068], [3.132, 4.652, 15.052], [4.62, 6.16, 17.914], [7.424, 3.717, 12.964], [3.115, 3.992, 13.429], [7.155, 5.775, 17.669], [0.675, 7.744, 20.453]]}, "structure_after_r2SCAN": {"cell_angstrom": [10.5, 10.5, 29.0], "elements": "O Si O Si O O Si Si O Si O Si O O O O Si O O O O Si Si O O O Si O O O O O Si O O O O Si O O O O Si O O Si Si Si O O O Si O O Si O O O O O O Si Si O O O O O Si Si Si Si O Hf O O Hf O O O Hf Hf O O O Hf O Hf O Hf O O Hf O O O O Hf O O O O O Hf Hf O O Hf Hf O O Hf Hf O Hf O O Hf O O O O O O O O Hf O Hf O Hf O O O O O O Hf O O O Hf Hf Hf O Al Al P O O O Al O O O P O O P O O O Al O P O O O", "tags": "001110000111110001010111100110010101011101101011111100110110000000000011112222222112121111212222121111112121222222222121111222211122121211112111111111111111111111111111", "positions_angstrom": [[10.264, 2.8, 5.36], [2.263, 7.018, 6.904], [6.84, 7.556, 11.945], [9.293, 1.843, 13.798], [4.364, 7.904, 12.786], [3.798, 2.827, 8.149], [10.419, 5.594, 7.4], [8.931, 3.667, 5.868], [3.517, 6.931, 5.901], [5.655, 8.625, 12.165], [4.437, 1.0, 9.956], [4.544, 2.577, 9.569], [7.097, 2.709, 11.726], [5.308, 9.147, 10.655], [2.628, 7.058, 8.485], [5.298, 7.05, 7.725], [6.586, 6.3, 8.317], [10.226, 1.5, 12.583], [7.691, 7.498, 8.382], [8.842, 6.588, 10.519], [1.378, 5.684, 6.721], [1.069, 1.574, 11.727], [6.674, 0.134, 14.408], [8.865, 2.511, 9.752], [0.833, 0.364, 10.706], [4.754, 1.205, 6.208], [3.985, 2.627, 6.545], [7.069, 0.59, 10.255], [2.55, 1.603, 12.422], [5.816, 10.239, 8.178], [1.142, 0.468, 5.99], [10.322, 9.523, 13.955], [9.658, 3.0, 8.43], [6.109, 9.83, 13.123], [2.437, 2.69, 5.996], [5.43, 1.114, 15.03], [10.167, 6.987, 8.176], [7.371, 6.292, 11.135], [6.153, 2.873, 9.347], [9.976, 1.904, 15.214], [7.506, 3.908, 5.082], [1.482, 8.325, 10.457], [5.648, 10.447, 9.773], [3.308, 9.922, 7.3], [1.285, 3.111, 11.14], [5.055, 7.336, 6.138], [0.585, 9.553, 9.866], [9.072, 7.554, 9.231], [6.434, 5.829, 9.875], [7.899, 1.018, 13.852], [9.552, 9.004, 9.748], [2.766, 3.218, 11.929], [1.452, 8.335, 6.396], [1.031, 9.946, 8.396], [2.308, 7.023, 10.053], [3.952, 3.382, 10.815], [5.306, 8.948, 5.914], [2.73, 5.919, 10.995], [7.454, 5.104, 12.233], [5.923, 6.235, 5.272], [10.247, 4.506, 8.582], [1.723, 9.815, 6.975], [6.281, 4.722, 5.844], [6.855, 5.044, 7.333], [4.933, 3.802, 5.915], [8.547, 2.899, 7.251], [9.44, 5.187, 6.178], [0.447, 2.175, 7.845], [0.943, 2.064, 6.275], [4.836, 10.209, 6.872], [3.44, 7.787, 14.1], [7.344, 2.177, 10.203], [0.632, 2.162, 19.513], [2.698, 6.749, 19.476], [0.683, 6.192, 23.438], [0.678, 8.634, 23.499], [9.432, 2.246, 23.076], [2.428, 6.241, 21.479], [4.178, 6.191, 23.436], [2.43, 0.994, 21.495], [2.428, 7.487, 23.068], [-0.087, 6.046, 15.679], [4.248, 5.197, 19.833], [9.429, 8.966, 21.686], [1.991, 8.286, 13.635], [5.931, 2.246, 23.077], [4.194, 0.105, 19.918], [5.67, 1.501, 19.517], [2.18, 5.311, 18.163], [4.826, 10.158, 16.641], [5.926, 6.245, 21.478], [9.863, 5.538, 17.654], [0.682, 4.828, 21.961], [2.429, 3.712, 21.68], [7.68, 8.634, 23.501], [0.68, 3.39, 23.496], [5.656, 8.346, 17.45], [9.429, 7.49, 23.069], [3.296, 0.412, 17.472], [6.167, 0.367, 17.934], [9.846, 8.453, 18.288], [7.344, 2.736, 16.235], [3.936, 2.592, 19.604], [9.343, 6.517, 19.403], [4.18, 10.08, 21.977], [0.725, 10.114, 19.606], [9.432, 6.242, 21.482], [7.602, 3.855, 18.143], [7.681, 10.082, 21.979], [5.931, 3.716, 21.682], [7.681, 0.948, 23.454], [2.43, 2.244, 23.077], [0.68, 10.08, 21.978], [9.433, 3.712, 21.678], [7.683, 4.828, 21.958], [0.683, 0.947, 23.454], [4.178, 8.632, 23.497], [9.268, 1.241, 19.405], [4.181, 0.946, 23.453], [5.744, 3.237, 18.142], [7.594, 7.648, 19.2], [4.273, 3.784, 15.866], [7.643, 2.38, 19.607], [5.931, 8.97, 21.69], [7.683, 3.391, 23.492], [5.93, 0.998, 21.495], [5.929, 7.488, 23.068], [8.446, 5.477, 15.241], [7.657, 9.263, 17.834], [9.398, 2.891, 17.776], [4.179, 4.828, 21.96], [2.429, 8.967, 21.686], [7.766, 5.13, 19.752], [9.431, 0.993, 21.496], [4.29, 7.82, 19.82], [7.678, 6.194, 23.432], [1.343, 4.74, 15.537], [0.688, 3.89, 18.298], [0.347, 4.966, 19.918], [7.909, 10.216, 19.796], [4.179, 3.389, 23.493], [3.868, 4.069, 18.041], [2.545, 1.216, 19.196], [5.752, 6.722, 19.246], [2.3, 2.809, 17.749], [8.835, 1.793, 16.475], [5.753, 2.87, 15.403], [0.509, 8.266, 14.258], [3.572, 6.354, 14.887], [6.234, 6.712, 15.226], [4.108, 8.637, 15.353], [4.829, 7.151, 16.238], [1.992, 8.398, 18.208], [8.301, 7.624, 16.453], [8.935, 0.39, 17.512], [0.704, 8.707, 18.934], [8.743, 3.4, 13.432], [0.759, 7.884, 15.77], [7.504, 6.404, 16.01], [6.236, 3.632, 13.847], [-0.135, 6.932, 13.784], [6.976, 9.794, 15.719], [2.987, 4.629, 14.855], [4.482, 6.124, 17.612], [7.364, 3.717, 12.862], [3.006, 4.086, 13.225], [7.02, 5.651, 17.297], [0.697, 7.579, 20.024]]}, "run_times": ["melt and quench of 2 cells with the learned potential PET-MAD, 64 runs (168 atoms): 2,604 to 7,128 s each on 4 vCPUs (AMD EPYC, Intel Xeon).", "r²SCAN relaxation, 127 runs (168 atoms): 114 to 1,436 s each on 16 vCPUs (AMD EPYC, Intel Xeon).", "HSE06 single point, 4 runs (168 atoms): 409 to 771 s each on 16 vCPUs (AMD EPYC, Intel Xeon)."]}